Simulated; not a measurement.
{"property": "XPS core-level shifts at a defect", "host": "bixbyite In₂O₃", "formula": "In2O3", "space_group": "Ia-3", "defect": "N on a site of O", "symbol": "N_O(-1)", "charge": -1, "series": ["Core-level shifts of the host's atoms around a guest on a site of O in bixbyite In₂O₃"], "method": "Every value is calculated by DFT, and not measured, in the plane-wave PAW program VASP 6.6.1. The cell has 160 sites, on a lattice from r²SCAN in our DFT code, with one mean-value k-point, a cutoff of 410 eV and the PAW files In_d, N and O. The start is the lowest state of this charge in an earlier search of many sites, shapes and spins, in r²SCAN and HSE06. Its relaxation is in the meta-GGA r²SCAN, as a closed shell. That state's bonds, charges and core levels are used to choose at most three atoms, within 5.5 Å of the defect. On that structure, r²SCAN, the screened hybrid HSE06 and the GGA PBEsol give each one's binding energy as the difference of two total energies (ΔSCF), without and with a whole core hole. Its electron leaves the cell, the valence electrons relax, and the atoms and the other core electrons are held. The hole has no spin, and there is no spin–orbit coupling. Such an energy holds a constant of the PAW file, so only its shift is given, from a reference in the same supercell. Our own code aligns each cell with the perfect one by its far atoms' core levels, and takes out the potential of a charged defect's images, as Kumagai and Oba's point charges (Phys. Rev. B 89, 195205) in the crystal's calculated static permittivity. Bader charges are from critic2, with the smooth valence density summed in the whole density's basins, so they can differ from all-electron ones. The warm-ups start from neutral atoms' density, which in a charged cell draws a harmless warning from VASP's mixer (BRMIX).", "definitions": "A positive shift is to a higher binding energy. It's that between two peaks of one sample, with one Fermi level, in the limit of few defects. A defect that moves the Fermi level also moves all the peaks together, which isn't counted. A charged defect's own potential is counted, with no screening by free carriers or by a nearby defect of the other sign. The initial-state part is from the Kohn–Sham core level in the ground state, and the screening part is the rest, which is negative where the electrons screen the hole better than at the reference. The final state is the one that an SCF with a closed shell reached, and there are no satellites, widths or intensities. Few atoms lie beside a dilute defect, so a shift doesn't show that its peak could be seen. A small v is a vacancy.", "lab_check": "This method missed its lab check, whose mark was a mean miss of 25%. On 36 shifts of a host's atom with one or two known bonds changed, r²SCAN's mean miss was 0.63 eV, or 56% of the measured shifts' mean size (59% in HSE06 and 52% in PBEsol). Of the 34 that were measured at 0.3 eV or more, it gave 33 the right sign and 1 almost no shift, but it gave the smaller shift of Si–H in silicon the wrong sign. All are lines of O, C, Si, Ge or As, so no metal's line was checked, and none was measured at a lone defect in a bulk crystal. They are of the same bond at a surface, at an interface or in a film, where its strain, screening and charge differ. Our shift was too large in 13 of the 14 where our defect was charged (mostly O–H), and too small in 15 of the 22 where it was neutral. On 6 shifts between two forms of a guest, mostly in heavily doped or implanted samples, r²SCAN's mean miss was 2.55 eV (89%), with every sign right. Most of that miss is from two shifts in SiO₂ between forms of opposite charge, which it made about 2.5 times too large.", "known_error": "In our tests in r²SCAN, a cell about twice as large moved 35 shifts at 16 charged defects by a mean 0.02 eV (1.5% of their mean size) and at most 0.08, and 12 shifts at 6 neutral ones by a mean 0.04 eV (6%) and at most 0.15, at a deep defect in silicon. A cutoff of 600 eV with harder PAW files for the light elements moved 20 shifts by a mean 0.01 eV (0.7%). Like atoms' core levels in the perfect cells differ by up to 0.04 eV, and mostly by under 0.01, so a shift of under 0.1 eV means little. Searching 61 defects again, with three times the random moves, found a lower state at 7 of their 183 stable charges (4%).", "notes": ["N's own line isn't given, as this defect is the reference for N's other forms in this crystal."], "lines": [{"line": "In 3d", "atom": "In4", "which": "the In whose bonds the defect changes most, or one of several such, which is on or near a site of its own, 2.1 Å from the nearest part of the defect", "neighbours_in_r²SCAN": "1 N at 2.14 Å and 5 O at 2.16 to 2.30 Å", "Bader_charge_in_r²SCAN_e": 1.85, "against": "the line of In on the same kind of site in the perfect crystal", "shift_eV": {"r²SCAN": -0.72, "HSE06": -0.74, "PBEsol": -0.66}, "shift_from_the_mean_line_of_all_its_sites_eV": {"r²SCAN": -0.7, "HSE06": -0.73, "PBEsol": -0.65}, "agreement_between_methods": "The three methods agree on the sign. They span 0.08 eV, or 11% of their mean size.", "parts_in_r²SCAN_eV": {"initial_state": -0.6, "screening": -0.12}, "alignment_and_images_included_in_r²SCAN_eV": -0.28, "reference_sites_in_r²SCAN": [{"share": 0.25, "neighbours": "6 O at 2.18 Å", "Bader_charge_e": 1.94, "shift_from_the_mean_eV": -0.04}, {"is_this_atom's": true, "share": 0.75, "neighbours": "6 O at 2.13 to 2.23 Å", "Bader_charge_e": 1.93, "shift_from_the_mean_eV": 0.01}]}, {"line": "O 1s", "atom": "O6", "which": "of the O at and around the defect, the one with the largest initial-state shift, which is on or near a site of its own, 2.9 Å from the nearest part of the defect", "neighbours_in_r²SCAN": "4 In at 2.14 to 2.30 Å", "Bader_charge_in_r²SCAN_e": -1.29, "against": "the line of O in the perfect crystal", "shift_eV": {"r²SCAN": -0.65, "HSE06": -0.67, "PBEsol": -0.61}, "agreement_between_methods": "The three methods agree on the sign. They span 0.06 eV, or 9% of their mean size.", "parts_in_r²SCAN_eV": {"initial_state": -0.63, "screening": -0.02}, "alignment_and_images_included_in_r²SCAN_eV": -0.27, "reference_sites_in_r²SCAN": [{"neighbours": "4 In at 2.13 to 2.23 Å", "Bader_charge_e": -1.29}]}], "structure_in_r²SCAN": {"shape": "One N lies on a 4-fold site of O, with 4 In at 2.09 to 2.16 Å.", "largest_force_eV_per_Å": 0.02, "nearest_and_most_shifted_atoms": {"columns": "atom, x, y and z (Å from the defect's middle), Bader charge (e), and initial-state shift (eV; In 3d and O 1s) from its own site in the perfect crystal, or for one of the defect's own atoms from its reference", "rows": ["N1 0.000 0.000 0.000 -1.50 –", "In2 -0.967 -1.109 -1.489 +1.85 -0.58", "In3 -0.981 1.366 1.315 +1.86 -0.58", "In4 1.509 -0.775 1.312 +1.85 -0.60", "In5 1.190 1.377 -1.169 +1.86 -0.60", "O6 2.840 0.464 -0.093 -1.29 -0.63", "O7 0.433 2.819 0.398 -1.29 -0.58", "O8 0.433 0.071 -2.856 -1.29 -0.63", "O9 0.336 0.440 2.857 -1.29 -0.60", "O10 -1.990 -2.287 0.030 -1.29 -0.44", "O11 -2.350 0.456 -2.326 -1.29 -0.41", "O12 0.443 -2.346 2.348 -1.29 -0.40", "O13 -2.351 2.413 -0.079 -1.29 -0.40", "O14 -2.441 0.055 2.355 -1.29 -0.40", "O15 2.684 -2.332 0.395 -1.29 -0.36", "O16 0.365 -2.712 -2.311 -1.29 -0.37"]}, "primitive_cell_Å": ["5.0785 5.0785 5.0785", "5.0785 -5.0785 -5.0785", "-5.0785 5.0785 -5.0785"], "supercell_matrix": [[-1, 1, 0], [-1, -1, -2], [-1, -2, -1]], "nearest_image_Å": 14.4}, "run_times": ["r²SCAN relaxation in VASP, with core levels and a triplet's single point (160 atoms): 1,202 s on 16 vCPUs (AMD EPYC).", "r²SCAN relaxation of the perfect cell in VASP, with core levels and Bader charges (160 atoms): 545 s on 16 vCPUs (AMD EPYC).", "r²SCAN single point in VASP, and its Bader charges in critic2, 2 runs (160 atoms): 943 to 965 s each on 16 vCPUs (AMD EPYC).", "r²SCAN single points without a core hole and with each, in VASP, from a semilocal warm-up, 3 runs (160 atoms): 1,473 to 2,514 s each on 16 vCPUs (AMD EPYC).", "HSE06 single point without a core hole, in VASP, from a semilocal warm-up, 2 runs (160 atoms): 1,427 to 1,614 s each on 16 vCPUs (Intel Xeon).", "HSE06 single point with a core hole, in VASP, from a semilocal warm-up, 5 runs (160 atoms): 1,408 to 2,764 s each on 16 vCPUs (AMD EPYC, Intel Xeon).", "PBEsol single points without a core hole and with each, in VASP, from a semilocal warm-up, 3 runs (160 atoms): 446 to 1,126 s each on 16 vCPUs (AMD EPYC).", "PBEsol single point without a core hole, in VASP, from a semilocal warm-up (160 atoms): 215 s on 16 vCPUs (AMD EPYC)."]}